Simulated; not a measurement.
{"formula": "ZnMn3Nb2O9", "space_group": "P3c1", "property": "relaxed structure and formation energy", "method": {"name": "r²SCAN+U (U = 1.7 eV on Mn)", "program": "dft", "known_error": "On oxides and halides with a U in our tests, it missed measured formation enthalpies by 0.03 eV per atom and volumes by 1% on average. Its competing phases and elements may have used any of our builds. Put on one zero, their energies agreed within 0.13 meV per atom in nine of ten, but about one magnetic run in fifty ended in another state."}, "notes": ["A learned potential took the relaxation's first steps, and DFT finished it. No distortion of lower symmetry was looked for, except any that an order of spins or orbitals brings, so the crystal may be unstable against one.", "The hull is built from a list of measured and predicted phases of these elements, in the same method. Most of those were relaxed by a learned potential and then loosely by DFT, which in a few left the potential's cell as it was.", "The energies of the metals with a U, and of O₂, F₂ and Cl₂, each have a shift that is fitted to measured formation enthalpies.", "A label such as Mn1 counts that element's sites, in the structure's order.", "The formation energy is relative to hcp Zn, Mn's fitted energy, bcc Nb and O₂'s fitted energy.", "Our list of phases has no other structure of this formula, so none was compared.", "In our tests on oxides of divalent Mn or Ni, the gap in r²SCAN with a U was mostly too narrow, by up to 1.8 eV.", "r²SCAN+U can choose the wrong magnetic order, or give one to a crystal that really has none."], "structure": {"cell": {"a": 5.281, "c": 14.339}, "sites": [["Zn", "2a", 0, 0, 0], ["Mn", "2a", 0, 0, 0.2178], ["Mn", "2b", "1/3", "2/3", 0.1849], ["Mn", "2b", "1/3", "2/3", 0.4019], ["Nb", "2c", "2/3", "1/3", 0.0611], ["Nb", "2c", "2/3", "1/3", 0.3452], ["O", "6d", 0.0035, 0.3605, 0.289], ["O", "6d", 0.329, 0.0225, 0.6167], ["O", "6d", 0.3786, 0.0575, 0.9533]], "relaxed_in": "r²SCAN+U (U = 1.7 eV on Mn)", "before_relaxation": {"source": "a calculated one from the Materials Project", "space_group": "P3c1", "cell": {"a": 5.288, "c": 14.32}, "sites": [["Zn", "2a", 0, 0, 0], ["Mn", "2a", 0, 0, 0.2173], ["Mn", "2b", "1/3", "2/3", 0.1833], ["Mn", "2b", "1/3", "2/3", 0.3998], ["Nb", "2c", "2/3", "1/3", 0.0606], ["Nb", "2c", "2/3", "1/3", 0.3431], ["O", "6d", 0.0083, 0.3609, 0.2865], ["O", "6d", 0.3243, 0.0179, 0.617], ["O", "6d", 0.3773, 0.0534, 0.9521]]}}, "values": {"formation_energy_eV_per_atom": -2.478, "energy_above_hull_meV_per_atom": 11, "band_gap_eV": 2.26, "gap_is_direct": true, "least_direct_gap_eV": 2.26, "density_g_per_cm3": 5.37, "volume_Å3_per_atom": 11.54, "magnetic_order": "ferrimagnetic", "kind_of_order_is_decided_in_this_method": true, "net_moment_μB_per_formula_unit": 5.0, "dimensions_of_bonding": 3, "is_polar": true, "nearest_neighbours_Å": {"Nb–O": 1.89, "Zn–O": 1.98, "Mn–O": 2.09}, "neighbours": {"Zn": "6 O (3 at 1.98 and 3 at 2.37 Å) [ZnO₆ octahedron, uneven bonds, angles 76 to 109°]", "Mn1 and Mn2": "6 O at 2.13 to 2.25 Å [MnO₆ octahedron, angles 81 to 101°]", "Mn3": "6 O (3 at 2.09 and 3 at 2.34 Å) [MnO₆ octahedron, uneven bonds, angles 77 to 108°]", "Nb1 and Nb2": "6 O (3 at 1.89 and 3 at 2.15 Å) [NbO₆ octahedron, uneven bonds, angles 74 to 104°]", "O1": "1 Nb at 1.89 Å and 3 Mn (1 at 2.15, 1 at 2.25 and 1 at 2.34 Å)", "O2": "1 Nb at 1.89 Å, 2 Mn at 2.13 and 2.22 Å and 1 Zn at 2.37 Å", "O3": "1 Zn at 1.98 Å, 1 Mn at 2.09 Å and 2 Nb at 2.15 Å"}, "shortest_distances_of_other_pairs_Å": {"Mn–Mn": 3.08, "Nb–Nb": 3.1, "Zn–Mn": 3.12, "Mn–Nb": 3.16, "Zn–Nb": 3.17}, "lowest_mixture_of_other_formulas": [{"formula": "Mn4Nb2O9", "space_group": "P-3c1", "share_of_atoms": 0.667, "formation_energy_eV_per_atom": -2.533, "structure_is_from": "the Materials Project"}, {"formula": "MnNb2O6", "space_group": "Pbcn", "share_of_atoms": 0.2, "formation_energy_eV_per_atom": -2.861, "structure_is_from": "the Materials Project"}, {"formula": "ZnO", "space_group": "P6_3mc", "share_of_atoms": 0.133, "formation_energy_eV_per_atom": -1.71, "structure_is_from": "the Materials Project"}], "energy_above_that_mixture_meV_per_atom": 11}, "measured": ["Measured: volume 11.59 Å³/atom (diffraction)."], "notes_on_the_results": {"notes": ["Through its 6 O, Zn shares a face with 1 Mn, edges with 3 Nb, and corners with 6 Mn and 3 Nb. Through its 6 O, Mn1 shares a face with 1 Zn, edges with 3 Mn, and corners with 3 Mn (Mn–O–Mn 128°) and 6 Nb. Through its 6 O, Mn2 shares a face with 1 Mn, edges with 3 Mn, and corners with 3 Zn and 6 Nb. Through its 6 O, Mn3 shares a face with 1 Mn, edges with 3 Nb, and corners with 3 Zn, 3 Mn (Mn–O–Mn 128°) and 3 Nb. Through its 6 O, Nb1 shares a face with 1 Nb, edges with 3 Zn, and corners with 9 Mn. Through its 6 O, Nb2 shares a face with 1 Nb, edges with 3 Mn, and corners with 3 Zn and 6 Mn.", "The relaxed crystal is itself among the listed phases, one from the Materials Project, and the Materials Project or the COD lists a sample in its space group.", "Occupations of the d shells' natural orbitals, out of 1 for each spin, with U = 1.7 eV on Mn: Mn1, majority 1.00 × 2, 0.99, 0.98 × 2 and minority 0.09 × 2, 0.03 × 3; Mn2, majority 0.99 × 3, 0.98 × 2 and minority 0.09 × 2, 0.03 × 3; Mn3, majority 1.00 × 2, 0.99 × 3 and minority 0.09 × 2, 0.03 × 3.", "The band gap is direct, at Γ. Both edges of the gap belong to the majority spin."]}, "run_times": {"relaxation_and_ground_state": ["The learned potential PET-OMat, first guess at the structure, which DFT may not use (30 atoms): 14 s on 4 vCPUs (AMD EPYC).", "r²SCAN+U single point, 6 runs (30 atoms, 36 k-points, spin-polarised): from 15 s to 25 s (light settings) on 4 vCPUs (AMD EPYC), summing to 2.0 min.", "r²SCAN+U single point, 27 runs (spin-polarised): from 8 s (30 atoms, 36 k-points, light settings) to 30 s (60 atoms, 18 k-points, light settings) on 16 vCPUs (AMD EPYC), summing to 7.1 min.", "r²SCAN+U relaxation, 3 runs (30 atoms, spin-polarised): from 27 s (36 k-points, 7 steps) to 49 s (144 k-points, 6 steps) on 16 vCPUs (AMD EPYC), summing to 1.9 min.", "r²SCAN+U single point with band energies, 2 runs (30 atoms, 144 k-points, spin-polarised): 26 s (bands at 4 k-points) and 66 s (bands at 49 k-points) on 16 vCPUs (AMD EPYC).", "Together these used 3.0 vCPU-hours."]}}